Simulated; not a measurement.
{"formula": "ScAg2", "space_group": "I4/mmm", "property": "relaxed structure and ground state", "method": {"name": "B3LYP", "program": "dft", "in_general": "The crystal is relaxed with density functional theory in a plane-wave PAW code, using B3LYP, a hybrid functional that was fitted to molecules, with a fifth of exact exchange, with spin. DFT starts from a learned potential's guess (PET-MAD or PET-OMat) where that lies near the starting structure, and from the starting structure too where the guess goes far. A few collinear magnetic orders are tried wherever a moment survives, and the relaxation keeps the starting symmetry unless such an order lowers it. All this is at 0 K, for perfectly ordered crystals, without zero-point energy, spin–orbit coupling, a Hubbard U or long-range dispersion forces. Here r²SCAN relaxes each crystal first and searches its magnetic orders. B3LYP then relaxes it again on a coarser k-mesh, and its energy is corrected to the usual mesh by the change that r²SCAN shows between the two. In HSE06, where we tested it, that leaves an error of about 2 meV per atom in an insulator, and up to 20 in a metal. Where both functionals give a crystal no moments and a gap of over 0.15 eV, and r²SCAN shows that the coarser mesh displaces its structure, that is corrected in the same way."}, "notes": ["B3LYP began from r²SCAN's result, and ran on a coarser k-mesh. Its energy is corrected to the usual mesh by the change that r²SCAN shows between the two, which in a metal leaves it uncertain by 5 to 20 meV per atom."], "structure": {"cell": {"a": 3.606, "c": 9.026}, "sites": [["Sc", "2a", 0, 0, 0], ["Ag", "4e", 0, 0, 0.3345]], "relaxed_in": "B3LYP", "starting_structure": "a calculated one from the Materials Project", "before_relaxation": {"space_group": "I4/mmm", "cell": {"a": 3.538, "c": 8.926}, "sites": [["Sc", "2a", 0, 0, 0], ["Ag", "4e", 0, 0, 0.3334]]}}, "values": {"volume_Å3_per_atom": 19.57, "density_g_per_cm3": 7.37, "formation_energy_eV_per_atom": -0.327, "band_gap_eV": 0.0, "magnetic_order": "none"}, "notes_on_the_results": {"notes": ["Relaxed ScAg₂: space group I4/mmm, 3 atoms in the primitive cell, 19.57 Å³ per atom, 7.37 g/cm³", "Neighbours: Sc has 10 Ag (8 at 2.96 and 2 at 3.02 Å) and 4 Sc at 3.61 Å. Ag has 5 Sc (4 at 2.96 and 1 at 3.02 Å) and 5 Ag (4 at 2.97 and 1 at 2.99 Å).", "Formation energy: −0.327 eV per atom, from hcp Sc (space group P6_3/mmc, ferromagnetic in the lowest state that our search found in B3LYP, unlike the real metal) and fcc Ag (space group Fm-3m).", "Magnetism: no moments. No lower state with moments came from a search in r²SCAN.", "r²SCAN had relaxed the crystal to 18.55 Å³ per atom.", "Band gap (B3LYP): none, so it is a metal."]}, "run_times": {"this_calculation": ["r²SCAN single point, 10 runs: from 4 s (3 atoms, 512 k-points) to 15 s (6 atoms, 288 k-points, spin-polarised, light settings) on 4 vCPUs (AMD EPYC), summing to 81 s.", "r²SCAN relaxation (3 atoms, 864 k-points, 6 steps): 8 s on 4 vCPUs (AMD EPYC).", "r²SCAN relaxation (3 atoms, 4,000 k-points, 5 steps): 8 s on 16 vCPUs (AMD EPYC).", "B3LYP relaxation (3 atoms, 512 k-points, 5 steps): 78 min on 16 vCPUs (AMD EPYC).", "Together these used 21 vCPU-hours."]}}